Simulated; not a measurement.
{"series": "Ions by the loss of X from P(SiMe3)X2, in the gas", "what_changes": "the ligand X", "about": "These values are gathered from the members' own records, and the series may have further members that aren't given here. A pair of members is compared in the methods that have both. The methods disagree on it if two put it in opposite orders, each by more than any stated margin, and it's otherwise too close to tell if one is within that margin. Signs are counted likewise. A percentage is null where the mean size is within the margin. Agreement between methods doesn't show that they're right.", "quantities": [{"quantity": "the threshold at 0 K of dissociative attachment, with the electron on what is lost, in eV", "methods_and_checks": ["A threshold is the least energy that an electron has to bring for the parts at rest, with no barrier or resonance calculated, and a negative one means that the step gives out energy. Single points in PySCF, in a triple-zeta basis with diffuse functions (quadruple zeta for CCSD(T)), on ωB97X-D3(BJ) structures, with a shared spin–orbit shift and, unless the value is vertical, zero-point energy. A member may never have been made. Each ion has the lowest form that any start reached. Other isomers weren't searched for, and may lie lower. Thresholds of attachment aren't checked against measurements."], "members": [{"member": "e⁻ + PH2(SiMe3) → PH(SiMe3) + H⁻ (X = H)", "ωB97M-V": 2.73, "PBE0-D3(BJ)": 2.77, "r²SCAN-D4": 2.67, "B2GP-PLYP-D3(BJ)": 2.87, "CCSD(T)": 2.75}, {"member": "e⁻ + PMe2(SiMe3) → PMe(SiMe3) + CH3⁻ (X = Me)", "ωB97M-V": 3.03, "PBE0-D3(BJ)": 3.04, "r²SCAN-D4": 2.89, "B2GP-PLYP-D3(BJ)": 3.01, "CCSD(T)": 2.98}, {"member": "e⁻ + P(SiMe3)Cl2 → P(SiMe3)Cl + Cl⁻ (X = Cl)", "ωB97M-V": -0.14, "PBE0-D3(BJ)": -0.15, "r²SCAN-D4": -0.23, "B2GP-PLYP-D3(BJ)": -0.2, "CCSD(T)": -0.19}], "agreement": {"margin": 0.05, "all methods": {"on_each_member's_sign": {"agree": 3, "disagree": 0}, "on_each_pair's_order": {"agree": 3, "disagree": 0}}, "PBE0-D3(BJ) against ωB97M-V": {"on_each_member's_sign": {"agree": 3, "disagree": 0}, "on_each_pair's_order": {"agree": 3, "disagree": 0}, "mean_difference": 0.0133, "mean_absolute_difference_as_percent_of_the_mean_size": 1.0, "mean_absolute_difference_in_changes_between_members_as_percent_of_their_mean_size": 1.6}, "r²SCAN-D4 against ωB97M-V": {"on_each_member's_sign": {"agree": 3, "disagree": 0}, "on_each_pair's_order": {"agree": 3, "disagree": 0}, "mean_difference": -0.0967, "mean_absolute_difference_as_percent_of_the_mean_size": 4.9, "mean_absolute_difference_in_changes_between_members_as_percent_of_their_mean_size": 2.5}, "B2GP-PLYP-D3(BJ) against ωB97M-V": {"on_each_member's_sign": {"agree": 3, "disagree": 0}, "on_each_pair's_order": {"agree": 3, "disagree": 0}, "mean_difference": 0.02, "mean_absolute_difference_as_percent_of_the_mean_size": 3.7, "mean_absolute_difference_in_changes_between_members_as_percent_of_their_mean_size": 6.3}, "CCSD(T) against ωB97M-V": {"on_each_member's_sign": {"agree": 3, "disagree": 0}, "on_each_pair's_order": {"agree": 3, "disagree": 0}, "mean_difference": -0.0267, "mean_absolute_difference_as_percent_of_the_mean_size": 2.0, "mean_absolute_difference_in_changes_between_members_as_percent_of_their_mean_size": 2.2}}}, {"quantity": "the threshold at 0 K of dissociative ionisation, in eV", "methods_and_checks": ["A threshold is the least energy that an electron has to bring for the parts at rest, with no barrier or resonance calculated, and a negative one means that the step gives out energy. Single points in PySCF, in a triple-zeta basis with diffuse functions (quadruple zeta for CCSD(T)), on ωB97X-D3(BJ) structures, with a shared spin–orbit shift and, unless the value is vertical, zero-point energy. A member may never have been made. Each ion has the lowest form that any start reached. Other isomers weren't searched for, and may lie lower. The check that follows covers only the members that are marked as within it. On 16 measured thresholds of dissociative ionisation (of halomethanes, three hydrides and three carbonyls), ωB97M-V is off by a mean of 0.25 eV (2.1%), which passes the limit of 3% that was set beforehand, as do its trends."], "members": [{"member": "e⁻ + PH2(SiMe3) → PH(SiMe3)⁺ (rearranged) + H + 2 e⁻ (X = H)", "note": "PH(SiMe3)⁺ has 1 new P–C contact at a bonding distance (1.92 Å). So this value isn't comparable with an intact ion's.", "ωB97M-V": 10.54, "PBE0-D3(BJ)": 10.47, "r²SCAN-D4": 10.55, "B2GP-PLYP-D3(BJ)": 10.57, "CCSD(T)": 10.72}, {"member": "e⁻ + PMe2(SiMe3) → PMe(SiMe3)⁺ (rearranged) + CH3 + 2 e⁻ (X = Me)", "note": "PMe(SiMe3)⁺ has 1 new P–C contact at a bonding distance (1.93 Å). So this value isn't comparable with an intact ion's.", "ωB97M-V": 9.96, "PBE0-D3(BJ)": 9.92, "r²SCAN-D4": 9.79, "B2GP-PLYP-D3(BJ)": 9.97, "CCSD(T)": 10.1}], "agreement": {"margin": 0.05, "all methods": {"on_each_member's_sign": {"agree": 2, "disagree": 0}, "on_each_pair's_order": {"agree": 1, "disagree": 0}}, "PBE0-D3(BJ) against ωB97M-V": {"on_each_member's_sign": {"agree": 2, "disagree": 0}, "on_each_pair's_order": {"agree": 1, "disagree": 0}, "mean_difference": -0.055, "mean_absolute_difference_as_percent_of_the_mean_size": 0.5, "mean_absolute_difference_in_changes_between_members_as_percent_of_their_mean_size": 5.2}, "r²SCAN-D4 against ωB97M-V": {"on_each_member's_sign": {"agree": 2, "disagree": 0}, "on_each_pair's_order": {"agree": 1, "disagree": 0}, "mean_difference": -0.08, "mean_absolute_difference_as_percent_of_the_mean_size": 0.9, "mean_absolute_difference_in_changes_between_members_as_percent_of_their_mean_size": 31.0}, "B2GP-PLYP-D3(BJ) against ωB97M-V": {"on_each_member's_sign": {"agree": 2, "disagree": 0}, "on_each_pair's_order": {"agree": 1, "disagree": 0}, "mean_difference": 0.02, "mean_absolute_difference_as_percent_of_the_mean_size": 0.2, "mean_absolute_difference_in_changes_between_members_as_percent_of_their_mean_size": 3.4}, "CCSD(T) against ωB97M-V": {"on_each_member's_sign": {"agree": 2, "disagree": 0}, "on_each_pair's_order": {"agree": 1, "disagree": 0}, "mean_difference": 0.16, "mean_absolute_difference_as_percent_of_the_mean_size": 1.6, "mean_absolute_difference_in_changes_between_members_as_percent_of_their_mean_size": 6.9}}}, {"quantity": "the threshold at 0 K of dissociative attachment, with the electron on what remains, in eV", "methods_and_checks": ["A threshold is the least energy that an electron has to bring for the parts at rest, with no barrier or resonance calculated, and a negative one means that the step gives out energy. Single points in PySCF, in a triple-zeta basis with diffuse functions (quadruple zeta for CCSD(T)), on ωB97X-D3(BJ) structures, with a shared spin–orbit shift and, unless the value is vertical, zero-point energy. A member may never have been made. Each ion has the lowest form that any start reached. Other isomers weren't searched for, and may lie lower. Thresholds of attachment aren't checked against measurements."], "members": [{"member": "e⁻ + PH2(SiMe3) → PH(SiMe3)⁻ + H (X = H)", "ωB97M-V": 1.82, "PBE0-D3(BJ)": 1.79, "r²SCAN-D4": 1.78, "B2GP-PLYP-D3(BJ)": 1.79, "CCSD(T)": 1.74}, {"member": "e⁻ + PMe2(SiMe3) → PMe(SiMe3)⁻ + CH3 (X = Me)", "ωB97M-V": 1.73, "PBE0-D3(BJ)": 1.74, "r²SCAN-D4": 1.53, "B2GP-PLYP-D3(BJ)": 1.68, "CCSD(T)": 1.62}], "agreement": {"margin": 0.05, "all methods": {"on_each_member's_sign": {"agree": 2, "disagree": 0}, "on_each_pair's_order": {"agree": 0, "disagree": 0, "too_close_to_tell": 1}}, "PBE0-D3(BJ) against ωB97M-V": {"on_each_member's_sign": {"agree": 2, "disagree": 0}, "on_each_pair's_order": {"agree": 0, "disagree": 0, "too_close_to_tell": 1}, "mean_difference": -0.01, "mean_absolute_difference_as_percent_of_the_mean_size": 1.1, "mean_absolute_difference_in_changes_between_members_as_percent_of_their_mean_size": 44.4}, "r²SCAN-D4 against ωB97M-V": {"on_each_member's_sign": {"agree": 2, "disagree": 0}, "on_each_pair's_order": {"agree": 1, "disagree": 0}, "mean_difference": -0.12, "mean_absolute_difference_as_percent_of_the_mean_size": 6.8, "mean_absolute_difference_in_changes_between_members_as_percent_of_their_mean_size": 177.8}, "B2GP-PLYP-D3(BJ) against ωB97M-V": {"on_each_member's_sign": {"agree": 2, "disagree": 0}, "on_each_pair's_order": {"agree": 1, "disagree": 0}, "mean_difference": -0.04, "mean_absolute_difference_as_percent_of_the_mean_size": 2.3, "mean_absolute_difference_in_changes_between_members_as_percent_of_their_mean_size": 22.2}, "CCSD(T) against ωB97M-V": {"on_each_member's_sign": {"agree": 2, "disagree": 0}, "on_each_pair's_order": {"agree": 1, "disagree": 0}, "mean_difference": -0.095, "mean_absolute_difference_as_percent_of_the_mean_size": 5.4, "mean_absolute_difference_in_changes_between_members_as_percent_of_their_mean_size": 33.3}}}]}